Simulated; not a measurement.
{"formula": "SrRhPd2B", "space_group": "P4/mmm", "property": "relaxed structure and formation energy", "method": {"name": "r²SCAN", "program": "dft", "known_error": "On alloys and other crystals with few anions or none in our tests, it missed measured formation enthalpies by 0.05 eV per atom and volumes by 1.5% on average. Its competing phases and elements may have used any of our builds. Put on one zero, their energies agreed within 0.13 meV per atom in nine of ten, but about one magnetic run in fifty ended in another state."}, "notes": ["A learned potential took the relaxation's first steps, and DFT finished it. No distortion of lower symmetry was looked for, except any that an order of spins or orbitals brings, so the crystal may be unstable against one.", "The hull is built from a list of measured and predicted phases of these elements, in the same method. Most of those were relaxed by a learned potential and then loosely by DFT, which in a few left the potential's cell as it was.", "In our tests the cohesive energies of 22 transition metals missed by 0.4 eV per atom on average, and a compound carries its elements' errors in proportion.", "The states at the Fermi level are averaged over about 0.1 eV.", "Our list of phases has no other structure of this formula, so none was compared."], "values": {"formation_energy_eV_per_atom": -0.507, "energy_above_hull_meV_per_atom": 93, "cohesive_energy_eV_per_atom": 4.83, "band_gap_eV": 0.0, "states_at_fermi_level_per_eV_per_atom": 0.2, "unenhanced_sommerfeld_coefficient_mJ_per_K2_per_mol_of_atoms": 0.48, "density_g_per_cm3": 8.62, "volume_Å3_per_atom": 15.97, "magnetic_order": "none", "dimensions_of_bonding": 3, "is_polar": false, "nearest_neighbours_Å": {"Rh–B": 2.1, "Pd–B": 2.18, "Sr–Pd": 3.03}, "neighbours": {"Sr": "8 Pd at 3.03 Å and 4 Rh at 3.08 Å [cuboctahedron]", "Rh": "2 B at 2.10 Å (180° apart), 8 Pd at 3.03 Å and 4 Sr at 3.08 Å", "Pd": "2 B at 2.18 Å (180° apart), 4 Sr at 3.03 Å and 4 Rh at 3.03 Å", "B": "2 Rh at 2.10 Å and 4 Pd at 2.18 Å [BRh₂Pd₄ octahedron]"}, "shortest_distances_of_other_pairs_Å": {"Pd–Pd": 3.08}, "lowest_mixture_of_other_formulas": [{"formula": "SrPd4B", "space_group": "Pnma", "share_of_atoms": 0.365, "formation_energy_eV_per_atom": -0.554, "structure_is_from": "the Materials Project"}, {"formula": "Sr5Rh14B10", "space_group": "Fmmm", "share_of_atoms": 0.252, "formation_energy_eV_per_atom": -0.626, "structure_is_from": "the Materials Project"}, {"formula": "SrPd2", "space_group": "Fd-3m", "share_of_atoms": 0.235, "formation_energy_eV_per_atom": -0.661, "structure_is_from": "the Materials Project"}, {"formula": "Sr2Rh9B6", "space_group": "P6/mmm", "share_of_atoms": 0.148, "formation_energy_eV_per_atom": -0.567, "structure_is_by_analogy": true}], "energy_above_that_mixture_meV_per_atom": 93}, "structure": {"cell": {"a": 4.359, "c": 4.202}, "sites": [["Sr", "1a", 0, 0, 0], ["Rh", "1c", 0.5, 0.5, 0], ["Pd", "2e", 0, 0.5, 0.5], ["B", "1d", 0.5, 0.5, 0.5]], "relaxed_in": "r²SCAN", "before_relaxation": {"source": "a calculated one from the Alexandria database", "space_group": "P4/mmm", "cell": {"a": 4.393, "c": 4.239}, "sites": [["Sr", "1a", 0, 0, 0], ["Rh", "1c", 0.5, 0.5, 0], ["Pd", "2e", 0, 0.5, 0.5], ["B", "1d", 0.5, 0.5, 0.5]]}}, "notes_on_the_results": {"notes": ["The formation energy is relative to fcc Sr (ferromagnetic in r²SCAN, unlike the real metal; the moments lower that metal by about 8 meV per Sr atom), fcc Rh, fcc Pd (ferromagnetic in r²SCAN, unlike the real metal; the moments lower that metal by about 10 meV per Pd atom) and α-rhombohedral B.", "No lower state came from starting with parallel spins."]}, "run_times": {"relaxation_and_ground_state": ["The learned potential PET-MAD, first guess at the structure, which DFT may not use (5 atoms): 9 s on 4 vCPUs (Intel Xeon).", "r²SCAN single point, 5 runs (5 atoms): from 9 s (108 k-points, spin-polarised) to 15 s (1,024 k-points) on 4 vCPUs (Intel Xeon), summing to 59 s.", "r²SCAN relaxation (5 atoms, 432 k-points, 5 steps): 18 s on 4 vCPUs (Intel Xeon).", "r²SCAN single point with band energies (5 atoms, 588 k-points, bands at 258 k-points): 11 s on 4 vCPUs (Intel Xeon).", "Together these used 6.5 vCPU-minutes."]}}